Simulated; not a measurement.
{"formula": "AlTi4N3", "space_group": "P6_3/mmc", "property": "the elastic constants, and the bulk, shear and Young's moduli", "method": {"name": "small strains, starting from the crystal as relaxed in BLYP", "program": "our DFT code", "run_in": "BLYP", "as_run": ["Our DFT code strained the relaxed crystal, in BLYP."], "in_general": "The cell is strained slightly along each independent direction, its atoms are relaxed, and the elastic constants are read from the stresses, in the ground state's own method and magnetic order. The moduli are Hill's means for a dense polycrystal at 0 K. They say how a perfect crystal gives at first, and nothing of when it yields or breaks. Our DFT code, VASP or ABINIT gives the forces and stresses, and our own scripts fit the constants to them. Outside our DFT code they also relax the atoms, and they correct VASP's stress for its cutoff."}, "notes": ["Our DFT code strained the relaxed crystal, in BLYP."], "structure": {"cell": {"a": 3.03, "c": 23.637}, "sites": [["Al", "2c", "1/3", "2/3", 0.25], ["Ti", "4e", 0, 0, 0.1546], ["Ti", "4f", "1/3", "2/3", 0.054], ["N", "2a", 0, 0, 0], ["N", "4f", "1/3", "2/3", 0.6059]], "relaxed_in": "BLYP", "starting_structure": "a measured one from the Crystallography Open Database"}, "values": {"bulk_modulus_in_GPa": 182, "shear_modulus_in_GPa": 136, "Young's_modulus_in_GPa": 327}, "notes_on_the_results": {"notes": ["Elastic constants in GPa (atoms relaxed under strains of about 2%, x along a and y in the plane of a and b): C₁₁ = 371, C₁₂ = 92.3, C₁₃ = 93.6, C₃₃ = 334, C₄₄ = 139.", "A polycrystal, by Hill's mean: bulk modulus 182 GPa, shear modulus 136 GPa, Young's modulus 327 GPa, Poisson's ratio 0.20."]}, "run_times": {"this_calculation": ["Our DFT code, BLYP relaxation in a fixed cell for the elastic constants, 4 runs (16 atoms, 1,452 k-points): from 23 s (5 steps) to 2.4 min (4 steps) on 16 vCPUs, summing to 4.6 min."]}}